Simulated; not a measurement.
{"title": "F• breaking the last Ge–Ge back bond of (*Ge)GeF₃, on Ge(111), with one F on each top Ge atom (after 2 F₂)", "sort": "a radical's attack on the last back bond", "process": "chemical etching, by neutral molecules or atoms in a vacuum, with no ions, light or solvent", "equation": "(*Ge)GeF₃ + F(g) → *Ge• + GeF₄(g)", "notation": "A star marks an atom that is bound to the rest of the solid, a dot a dangling bond, and (g) one molecule or atom in the gas.", "surface": "Ge(111), with one F on each top Ge atom. It was made from the H-ended face, with F in place of each H. The surface had already been through (*Ge)₃GeF + F₂(g) → (*Ge)₂GeF₂ + *GeF. Then came (*Ge)₂GeF₂ + F₂(g) → (*Ge)GeF₃ + *GeF. Each earlier step gave the lowest such product that a search found, whatever its barrier. A freer search of one of those steps ended with another bond broken, and the search for this step didn't start from that form, whatever its energy.", "molecules": ["F, fluorine atom"], "series": [{"series": "A radical breaks one of a surface atom's bonds (the surface: Ge(111), with one F on each top Ge atom; the site: 1; the bond: to *Ge (a back bond); the atom's end groups: F₃; the atom's bonds to the solid: 1; the atom that the radical attacks: the reacting one; the earlier steps: 2 × F₂)", "what_changes": "the etchant", "here": "F"}, {"series": "A radical breaks one of a surface atom's bonds (the etchant: F; the atom's end groups: F₃; the atom's bonds to the solid: 1; the atom that the radical attacks: the reacting one; the earlier steps: 2 × F₂; the kind of bond: one to the solid)", "what_changes": "the surface and its site", "here": "Ge(111), with one F on each top Ge atom; site 1; (*Ge)GeF₃; bond to *Ge (a back bond)"}, {"series": "A radical breaks one of a surface atom's bonds (the etchant: F; the surface: Ge(111), with one F on each top Ge atom; the site: 1; the atom's end groups at first: F; the atom that the radical attacks: the reacting one; the kind of bond: one to the solid; the earlier steps' gas: F₂)", "what_changes": "the number of earlier steps on that atom", "here": "2, (*Ge)GeF₃, bond to *Ge (a back bond)"}, {"series": "A radical breaks one of a surface atom's bonds (the etchant: X; the surface: Ge(111), with one X on each top Ge atom; the site: 1; the bond: to *Ge (a back bond); the atom's end groups: X₃; the atom's bonds to the solid: 1; the atom that the radical attacks: the reacting one; the earlier steps: 2 × X₂)", "what_changes": "the halogen X", "here": "F"}], "method": {"slab": "The slab was cut from the bulk crystal, with 3 bilayers and an H-capped back. The lowest bilayer and its H are held. For this record DFT relaxed all but the 27 held atoms of the slab's 76 (Ge₅₄H₉F₁₃), in a periodic cell of 12.00 by 12.00 Å at 120° (1.25 nm²) that is 27.5 Å high.", "dft": "Plane-wave PAW DFT, with a cutoff of 570 eV (around which the plane waves fade out), a 2×2 mesh of k-points shifted from Γ by 0.5 and 0.5 of a step, Gaussian smearing of 0.01 eV and a dipole correction. Each gas is one molecule in a box, at the same cutoff. Structures were converged on r²SCAN+rVV10's own forces, to 0.03 eV/Å unless a doubt says otherwise, by our optimiser, in which a learned potential only chooses the next point. Each energy is then a single point with a search for lower electronic states, magnetic ones included. The values in HSE06-D3(BJ), rev-vdW-DF2 and RPBE are such single points on r²SCAN+rVV10's structures, and not those methods' own minima or saddles. RPBE has no dispersion term, so can put a state that dispersion binds, as it does a large adsorbed molecule, far too high.", "search": "Paths were searched with the potential PET-MAD (PET-MAD-S 1.6, learned from r²SCAN without spin), with D3(BJ) added. From 1 choice of reacting atoms it relaxed 96 poses with the bonds half made, tried to climb from 5 of them to saddles, and drove the bonds from 10 other starts, and found 11 paths, repeats included. One of the lowest paths was then tried in DFT. A lower path, or another reaction altogether, may exist. Any barrier between the gas and the path's start wasn't searched for in DFT. Beside those counts, a second search from 21 new starts, with another learned potential, offered DFT no further path. Paths that begin after some other reaction were refused. The lowest product was also sought by a second search, from new starts.", "zero_point_terms": "They are harmonic, from the vibrations of 9 atoms at and around the reacting bonds, with all the others held.", "warnings": "The optimiser's points go through the program's interface for dynamics, which can warn of a trajectory's energy whenever the search jumps to an unrelated structure. A real change of electronic state at a given structure shows against its single point, and is then listed as a doubt."}, "known_errors": ["For five abstractions of H from silanes and germane by H or Br atoms in the gas, whose measured activation energies are 0.03 to 0.22 eV, r²SCAN+rVV10 and HSE06-D3(BJ) gave no barrier, and CCSD(T) on r²SCAN+rVV10's paths was 67% too low, so all missed our mark. The highest step of one atom's removal didn't predict the measured activation energies of eight whole etches of Si and SiO₂, and missed our mark. Three of those, all by halogens or their atoms, had a stage for which no path to a stable product was found, and the other five were off by 0.8 eV on average (about 80%).", "In a random 44 steps with a whole barrier, a harder search from another seed moved that by a mean 0.04 eV (3%), and lowered no highest saddle by over 0.05 eV, but in two it found only a barrier 0.3 or 0.5 eV (5 or 48%) higher. Of eight with a partial or stray path, it lowered one by 1.05 eV (75% of those barriers' mean). Of 11 with no barrier, it gave a saddle in one. ", "Energies are electronic ones, extrapolated to no smearing, with no zero-point, thermal or entropy terms and no spin–orbit coupling. They hold for this slab and coverage, and the slab's size wasn't varied for this case.", "A surface that earlier steps prepared may not be in its lowest form. ", "The earlier steps leave the group in a pit, where its neighbours' new atoms can press on it, and its leaving relieves that strain. "], "doubts": ["Semilocal DFT spreads an unpaired electron too widely, which usually lowers a radical's barriers, and can remove them.", "In the surface before the step F76 lies 2.4 Å under Ge46, where it may not get directly from the gas.", "Some of these results are doubtful; see the notes after them."], "reacting_bonds": {"mechanism_searched": "The radical binds to the reacting Ge atom, and the bond parts. An attack on the bond's other atom is another step.", "site_and_mechanism": "directly", "bonds_to_form": ["Ge46–F77"], "bonds_to_break": ["Ge46–Ge37"]}, "outcome": "No barrier was found along this path. DFT followed it downhill to the reacted state. It starts 0.09 eV below the reactants apart, with the gas's nearest atom 3.0 Å from one of the surface's. That took a rough scan of the bonds' lengths out of a shallow minimum, which rose by no more than 0.01 eV. The step's largest rise is from the path's end to the products apart.", "values": [{"quantity": "barrier from the path's start to its end", "definition": "No saddle was found, in r²SCAN+rVV10. The other methods didn't test that.", "eV": {"r²SCAN+rVV10": 0.0}}, {"quantity": "largest rise", "definition": "Each method's own largest rise from one state to a later one, between the reactants and the products, among the states that it calculated. In r²SCAN+rVV10 it's from the path's end to the products apart.", "eV": {"r²SCAN+rVV10": 0.5, "HSE06-D3(BJ)": 0.37, "rev-vdW-DF2": 0.33, "RPBE": 0.0}, "agreement": "The slab's 3 methods with dispersion span 0.17 eV, or 34% of r²SCAN+rVV10's value.", "zero_point_term_to_add_eV": {"r²SCAN+rVV10": -0.02}}, {"quantity": "reaction energy", "definition": "The energy of the products apart less that of the reactants apart. It's negative where the step releases energy. The surface after was relaxed from this path's end, and may not be in its lowest form.", "eV": {"r²SCAN+rVV10": -3.09, "HSE06-D3(BJ)": -3.12, "rev-vdW-DF2": -3.42, "RPBE": -4.09}, "agreement": "The slab's 3 methods with dispersion agree on the sign, and span 0.33 eV, or 11% of r²SCAN+rVV10's value. RPBE, without dispersion, has the same sign as r²SCAN+rVV10.", "zero_point_term_to_add_eV": {"r²SCAN+rVV10": 0.04}}, {"quantity": "reaction energy before anything leaves", "definition": "The energy of the path's end less that of the reactants apart.", "eV": {"r²SCAN+rVV10": -3.58, "HSE06-D3(BJ)": -3.49, "rev-vdW-DF2": -3.75, "RPBE": -3.76}, "agreement": "The slab's 3 methods with dispersion agree on the sign, and span 0.26 eV, or 7% of r²SCAN+rVV10's value. RPBE, without dispersion, has the same sign as r²SCAN+rVV10.", "zero_point_term_to_add_eV": {"r²SCAN+rVV10": 0.06}}, {"quantity": "desorption energy of what leaves", "definition": "The energy of the products apart less that of the path's end. It includes the surface's relaxation afterwards, and no barrier to it was searched for.", "eV": {"r²SCAN+rVV10": 0.5, "HSE06-D3(BJ)": 0.37, "rev-vdW-DF2": 0.33, "RPBE": -0.33}, "agreement": "The slab's 3 methods with dispersion agree on the sign, and span 0.17 eV, or 34% of r²SCAN+rVV10's value. RPBE, without dispersion, has the opposite sign to r²SCAN+rVV10.", "zero_point_term_to_add_eV": {"r²SCAN+rVV10": -0.02}}], "notes": ["A separate search over sites and conformers found no product of this equation alone that lies more than 0.05 eV below this path's.", "rev-vdW-DF2's values are less sure, since the program warned of the path's end and the surface after the step (changed spin)."], "states": {"about": "All of these are r²SCAN+rVV10's, unless a key names another method. An atom's number is its place in the cell, and a bonded neighbour is any atom within about 1.3 times the sum of the covalent radii, which at a saddle can be a mere contact. Energies count from the surface before the step, with any arriving gas far away. Bader's charges are left out where their basins were doubtful, and on a slab with covalent bonds between like atoms, where their signs can mislead. Löwdin's are on another scale, and are too positive by the electrons that their orbitals miss, as their mean shows. Atoms' moments are Hirshfeld's. A slab's gap and edges are those of the whole thin slab at its k-points, surface states and underside included, so they aren't the material's own. Those points omit Γ, so they can overstate even the slab's gap, and serve only to compare states. Where a molecule has no bound empty level, its LUMO is a state of its box. The dipole is the whole cell's, and is positive where its positive end is on top.", "in_order": [{"state": "the surface before the step", "is": "a minimum", "lengths_Å": {"Ge46–Ge37": 2.46}, "bonded_neighbours_Å": {"Ge37": "Ge47 2.42, Ge52 2.43, Ge46 2.46, Ge28 2.54", "Ge46": "F64 1.70, F73 1.73, F75 1.74, Ge37 2.46"}, "loewdin_charges_e": {"Ge37": -0.01, "Ge46": 1.5, "mean of all atoms": 0.03}, "gap_eV": {"r²SCAN+rVV10": 1.49, "HSE06-D3(BJ)": 1.86}, "band_edges_from_the_vacuum_eV": {"r²SCAN+rVV10": {"highest_filled": -7.62, "lowest_empty": -6.13}, "HSE06-D3(BJ)": {"highest_filled": -7.94, "lowest_empty": -6.08}}, "dipole_e_Å": -2.01}, {"state": "the arriving gas", "is": "an atom of F", "bonded_neighbours_Å": {"F77": "none"}, "loewdin_charges_e": {"F77": 0.0, "mean of all atoms": 0.0}, "moments_muB": {"molecule": 1.0, "F77": 1.0}}, {"state": "the path's start", "is": "no minimum, but the point from which DFT's free relaxation began, as the potential's search placed it", "energy_eV": -0.09, "lengths_Å": {"Ge46–F77": 3.63, "Ge46–Ge37": 2.47}}, {"state": "the path's end", "is": "a minimum", "energy_eV": -3.58, "lengths_Å": {"Ge46–F77": 1.68, "Ge46–Ge37": 4.17}, "bonded_neighbours_Å": {"Ge37": "Ge47 2.41, Ge52 2.44, Ge28 2.45", "Ge46": "F64 1.68, F77 1.68, F75 1.70, F73 1.70", "F77": "Ge46 1.68"}, "loewdin_charges_e": {"Ge37": 0.11, "Ge46": 2.0, "F77": -0.43, "mean of all atoms": 0.03}, "moments_muB": {"cell": 1.0, "Ge37": 0.45}, "gap_eV": {"r²SCAN+rVV10": 0.68, "HSE06-D3(BJ)": 1.03}, "dipole_e_Å": -1.71}, {"state": "the surface after the step", "is": "a minimum", "bonded_neighbours_Å": {"Ge37": "Ge47 2.42, Ge52 2.44, Ge28 2.45"}, "loewdin_charges_e": {"Ge37": 0.08, "mean of all atoms": 0.03}, "moments_muB": {"cell": 1.0, "Ge37": 0.47}, "gap_eV": {"r²SCAN+rVV10": 0.68, "HSE06-D3(BJ)": 1.03}, "band_edges_from_the_vacuum_eV": {"r²SCAN+rVV10": {"highest_filled": -7.33, "lowest_empty": -6.65}, "HSE06-D3(BJ)": {"highest_filled": -7.61, "lowest_empty": -6.58}}, "dipole_e_Å": -1.84}, {"state": "the leaving gas", "is": "a molecule of GeF₄", "lengths_Å": {"Ge46–F77": 1.69}, "bonded_neighbours_Å": {"Ge46": "F75 1.69, F64 1.69, F73 1.69, F77 1.69", "F77": "Ge46 1.69"}, "loewdin_charges_e": {"Ge46": 2.04, "F77": -0.45, "mean of all atoms": 0.05}, "homo_lumo_gap_eV": {"r²SCAN+rVV10": 8.29, "HSE06-D3(BJ)": 9.84}}]}, "structures": {"about": "Positions in Å of the reacting groups and the atoms that hold them, with the vacuum along +z. The minima and saddles are r²SCAN+rVV10's. The slab is periodic in its plane, so two bonded atoms may be printed a cell apart.", "the path's start": "Ge28 2.05 8.03 11.77; Ge37 1.84 8.07 14.30; Ge46 3.16 7.30 16.24; Ge47 1.96 10.43 14.86; Ge52 -0.28 7.01 14.85; F64 2.41 7.90 17.64; F73 3.35 5.61 16.54; F75 4.78 7.94 16.32; F77 4.35 6.71 19.61", "the path's end": "Ge28 1.98 8.07 11.65; Ge37 1.91 7.88 14.09; Ge46 3.98 6.88 17.57; Ge47 2.05 10.18 14.83; Ge52 -0.21 6.92 14.82; F64 3.58 7.48 19.09; F73 2.54 6.48 16.75; F75 4.77 8.10 16.70; F77 4.96 5.52 17.73"}, "notes_on_the_results": {"doubts": ["The program warned of the electronic state or energy of the path's end (changed spin)."]}, "run_times": ["r²SCAN+rVV10 relaxation, with the learned potential PET-MAD choosing the steps, 13 runs (72 to 77 atoms): 61 to 4,973 s each on 16 vCPUs (AMD EPYC, Intel Xeon).", "r²SCAN+rVV10 single point, with a search for lower electronic states, 15 runs (72 to 77 atoms): 125 to 2,013 s each on 16 vCPUs (AMD EPYC, AMD EPYC 9755, Intel Xeon, Intel Xeon 6975P-C).", "search for the lowest product with the learned potential PET-MAD and D3(BJ), 4 runs (74 to 77 atoms): 159 to 456 s each on 16 vCPUs (AMD EPYC, Intel Xeon).", "r²SCAN+rVV10 relaxation of a molecule in the DFT code, with the learned potential PET-MAD choosing the steps, 4 runs (1 to 5 atoms): 16 to 26 s each on 8 vCPUs (AMD EPYC).", "r²SCAN+rVV10 single point of a molecule in the DFT code, with a search for lower electronic states, 4 runs (1 to 5 atoms): 15 to 22 s each on 8 vCPUs (AMD EPYC).", "relaxations with the learned potential PET-MAD and D3(BJ) (76 atoms): 165 s on 8 vCPUs (AMD EPYC).", "search for the step's paths with the learned potential PET-MAD and D3(BJ) (77 atoms): 895 s on 16 vCPUs (Intel Xeon).", "starts for a second search with the learned potential PET-MAD and D3(BJ) (77 atoms): 101 s on 8 vCPUs (AMD EPYC).", "searches for saddles and their ends with a learned potential, and not DFT (77 atoms): 89 s on one shared H100.", "r²SCAN+rVV10 search for saddles and their ends in the DFT code, with the learned potential PET-MAD choosing the steps (77 atoms): 6,573 s on 16 vCPUs (AMD EPYC).", "first guesses at the step's saddles with the learned potential PET-MAD and D3(BJ) (77 atoms): 134 s on 16 vCPUs (AMD EPYC).", "relaxations with a learned potential, and not DFT (72 atoms): 12 s on one shared H100.", "checks of the proposed structures with the learned potential PET-MAD and D3(BJ) (77 atoms): 37 s on 8 vCPUs (Intel Xeon).", "rev-vdW-DF2 single point of a molecule in the DFT code, with a search for lower electronic states, 2 runs (1 to 5 atoms): 17 to 19 s each on 8 vCPUs (AMD EPYC, Intel Xeon).", "RPBE single point of a molecule in the DFT code, with a search for lower electronic states, 2 runs (1 to 5 atoms): 8 to 11 s each on 8 vCPUs (AMD EPYC).", "HSE06-D3(BJ) single point of a molecule in the DFT code, with a search for lower electronic states, 2 runs (1 to 5 atoms): 10 to 15 s each on 8 vCPUs (AMD EPYC).", "rev-vdW-DF2 single point, with a search for lower electronic states (76 atoms): 93 s on 16 vCPUs (AMD EPYC).", "RPBE single point, with a search for lower electronic states (76 atoms): 116 s on 16 vCPUs (Intel Xeon).", "HSE06-D3(BJ) single point, with a search for lower electronic states (76 atoms): 1,566 s on 16 vCPUs (Intel Xeon).", "rev-vdW-DF2 single points on 2 structures in the DFT code, with a search for lower electronic states (77 atoms): 513 s on 16 vCPUs (Intel Xeon).", "RPBE single points on 2 structures in the DFT code, with a search for lower electronic states (77 atoms): 420 s on 16 vCPUs (AMD EPYC).", "HSE06-D3(BJ) single points on 2 structures in the DFT code, with a search for lower electronic states (77 atoms): 54 s on one H100.", "r²SCAN+rVV10 force constants by finite differences in the DFT code, 3 runs (72 to 77 atoms): 1,391 to 2,348 s each on 16 vCPUs (AMD EPYC, Intel Xeon).", "r²SCAN+rVV10 force constants by finite differences in the DFT code, 2 runs (1 to 5 atoms): 24 to 125 s each on 8 vCPUs (AMD EPYC, Intel Xeon)."]}